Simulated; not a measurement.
{"formula": "La6Si2Sb", "space_group": "Immm", "property": "plasma frequency and Fermi velocity", "method": {"name": "r²SCAN", "program": "The DFT code and BoltzTraP2 26.3.1", "known_error": "In our tests on 28 metals, its plasma frequencies missed the measured ones by 13% in the median and were mostly too high, most of all in the magnets Fe and FeSn, at 1.7 and 2.6 times the measured."}, "notes": ["BoltzTraP2 interpolated the bands from 1148 irreducible k-points. The sums over the Fermi surface are at 300 K, without spin–orbit coupling. The plasma frequency is Drude's, unscreened. All electrons are taken to have one mean free path λ, which isn't calculated. Correlations that make electrons heavier are left out.", "These are the figures of the magnetic order that is given, and can change much with that order."], "caution": "The crystal's structure or ground state is in some doubt; see the notes after the results.", "values": {"plasma_frequency_eV": 1.62, "rms_fermi_velocity_1e5_m_per_s": 2.09, "resistivity_times_mean_free_path_1e-16_ohm_m2": 42.1, "lowest_plasma_frequency_eV": 1.53, "highest_plasma_frequency_eV": 1.71, "resistivity_times_mean_free_path_along_best_axis_1e-16_ohm_m2": 37.9, "resistivity_times_mean_free_path_along_worst_axis_1e-16_ohm_m2": 45.8, "spin_polarisation_of_current_percent": 27}, "structure": {"cell": {"a": 9.828, "b": 10.243, "c": 11.023}, "sites": [["La", "8l", 0, 0.293, 0.2382], ["La", "8m", 0.2095, 0, 0.1823], ["La", "8n", 0.2772, 0.3073, 0], ["Si", "4g", 0, 0.118, 0], ["Si", "4i", 0, 0, 0.3907], ["Sb", "2b", 0, 0.5, 0.5], ["Sb", "2d", 0.5, 0, 0.5]], "relaxed_in": "r²SCAN", "starting_structure": "a calculated one from the Alexandria database"}, "ground_state": {"method": "r²SCAN", "program": "dft", "energy_above_hull_meV_per_atom": 51, "magnetic_order": "ferromagnetic", "kind_of_order_is_decided_in_this_method": false}, "notes_on_the_results": {"notes": ["The plasma frequency is 1.71 eV along b, 1.61 along c and 1.53 along a, with a root mean square of 1.62.", "The resistivity times λ is 37.9 × 10⁻¹⁶ Ω m² along b, 43.3 along c and 45.8 along a, with a harmonic mean of 42.1.", "The mean plasma frequency is 1.29 eV for the majority spin and 0.98 eV for the minority spin, which add in squares. In these sums the two spins have 0.46 and 0.25 states per eV and atom, with root-mean-square velocities of 2.06 and 2.13 × 10⁵ m/s. With one relaxation time, the current's spin polarisation is 27%, in favour of the majority spin.", "The remaining notes are on the crystal's structure and ground state.", "The magnetic order is undecided, since the lowest states are too close to rank with confidence. DFT often gives a metal weak moments that the real one lacks, so this one's may not be real."]}, "run_times": {"this_property": ["r²SCAN single point with band energies, 10 runs (18 atoms, 192 k-points, spin-polarised): from 72 s (bands at 30 k-points) to 4.0 min (bands at 574 k-points) on 16 vCPUs (AMD EPYC), summing to 29 min.", "BoltzTraP2, band interpolation and Boltzmann transport, 5 runs (18 atoms): from 3 s (22 bands, 30 irreducible k-points) to 14 s (23 bands, 1,148 irreducible k-points) on 4 vCPUs (AMD EPYC), summing to 29 s.", "Together these used 7.7 vCPU-hours."]}}